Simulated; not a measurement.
{"formula": "Y2MgPd4Ge3", "space_group": "P-4m2", "property": "Bader charges", "method": {"name": "r²SCAN, with Bader's analysis of the density", "program": "our DFT code", "known_error": "In our tests on over 100 crystals, our DFT code's and VASP's mean charges of an element differed by 0.01 e in the median, and by about 0.3 e at most, in perchlorates, where our DFT code's match a calculation with all the electrons."}, "notes": ["Sites are numbered by element in the order of the structure's list, and are given only where an element's atoms differ by 0.05 e or more.", "A Bader charge is not an oxidation state: in a salt it's usually smaller, and in an alloy it also counts how the atoms share the space.", "Our own script averages the atoms' charges, and gives any maximum of the density on a bond between two like atoms of a non-metal or metalloid to those atoms.", "Electrons between the atoms, as in an electride, count as an atom's unless the density has a maximum there."], "structure": {"cell": {"a": 4.176, "c": 10.64}, "sites": [["Y", "2g", 0, 0.5, 0.2606], ["Mg", "1a", 0, 0, 0], ["Pd", "1c", 0.5, 0.5, 0.5], ["Pd", "1d", 0, 0, 0.5], ["Pd", "2g", 0, 0.5, 0.8581], ["Ge", "1b", 0.5, 0.5, 0], ["Ge", "2g", 0, 0.5, 0.6323]], "relaxed_in": "r²SCAN", "starting_structure": "a calculated one from the Alexandria database"}, "values": {"mean_charges_e": {"Y": 1.79, "Mg": 1.55, "Pd": -1.07, "Ge": -0.28}, "charges_of_unlike_sites_e": {"Pd1": -0.64, "Pd2": -0.64, "Pd3": -1.5, "Ge1": -0.52, "Ge2": -0.16}, "mean_basin_volumes_Å3": {"Y": 16.2, "Mg": 5.9, "Pd": 22.5, "Ge": 19.0}}, "ground_state": {"method": "r²SCAN", "program": "our DFT code", "energy_above_hull_meV_per_atom": 63, "magnetic_order": "none"}, "run_times": {"this_property": ["Our DFT code, r²SCAN single point with Bader charges (10 atoms, 486 k-points): 43 s on 4 vCPUs (AMD EPYC)."]}}